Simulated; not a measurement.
{"fragment": "O", "formula": "O", "covered_by": "O*, 16 in the cell, or 10.1 a nm²", "face": "Ru(0001)", "about": "Part of a network of reactions for the thermal atomic layer deposition of Ru on itself. The slab was cut from the crystal at rev-vdW-DF2's lattice (a = 2.711, c = 4.276 Å), and is 6.4 Å thick, with its lowest 50% of atoms held. In rev-vdW-DF2's tests of this slab with Cl, CO and an adatom, a finer k-mesh than the energies' moved an energy of adsorption by up to 0.01 eV (0.5%), a wider cell (where the site was the same) by 0.01 eV (0.6%), and more held layers by 0.07 eV (3.3%), where the percentages are of those energies' mean size.", "method": "Plane-wave PAW DFT in our DFT code. rev-vdW-DF2 made the structures and vibrations, from starts that learned potentials proposed, and r²SCAN+rVV10, optB88-vdW and RPBE are single points on those structures. optB88-vdW is close kin to rev-vdW-DF2, so their agreement shows little. RPBE has no dispersion, so it binds large fragments too weakly, to the slab and to each other. A star marks what is adsorbed. Energies are electronic, with no zero-point energy unless they say so. PET-MAD ran with D3 dispersion. The slab is Ru100, with its lowest 50 atoms held, in a cell of 1.59 nm² by 20 Å, with a dipole correction. Its k-mesh is 2×2 shifted for structures and 3×3 shifted for energies, which are extrapolated from a Gaussian smearing of 0.2 eV. Each energy had a search for lower electronic states. rev-vdW-DF2's also tested for a magnet, and the other methods have spin only where it found one. In a bond or a structure the slab's atoms are marked (s) and the layer's (l), and z is from the slab's highest atom under the layer alone. Atoms count as bonded within 1.22 times the sum of their covalent radii plus 0.1 Å, and hollows of different stacking aren't told apart. Wavenumbers are with the slab held still, so by the reduced mass the stretch of a bond to one of its atoms is too low, by up to about half where that atom is much the lighter. The layer is held still too, so the stretch of a heavy atom's bond to one of its light atoms can be several times too low. The layer's copies are spectators, and whatever the equation names is added to them. Every structure has that same count, which stay whole on the slab but are arranged anew, and its energy is taken against the layer alone, as its own search arranged it, which needn't be the lowest way. What is added can squeeze the spectators into the rest of a small cell, which can cost more than on a wide face at this coverage. Only a metal atom that is added, bare or in a complex, may bond to spectators, and not if one of its ligands is their like. Any other bond to one counts as another species, and so as another step. Whether such a layer would form, or last at a process's temperature, isn't tested here.", "the_layer_alone_in_rev-vdW-DF2": {"copies_by_their_bonds": {"O to 3 Ru": 16}}, "known_errors": ["Against 9 binding energies of H, O and small molecules on Ru, Rh and Ir, derived from measurements, the mean absolute error was 0.33 eV (29% of the mean size) in rev-vdW-DF2, 0.49 (43%) in r²SCAN+rVV10, 0.33 (29%) in optB88-vdW and 0.29 (25%) in RPBE. In rev-vdW-DF2, all of them were too strong. RPBE's error is mostly that of NH₃ and two alkanes, which it binds too weakly or not at all. In rev-vdW-DF2, 7 differences between them of over 0.2 eV (0.61 on average) were 25% off, and 100% had the right sign. So rev-vdW-DF2 missed our pass mark (0.2 eV and 25%, with differences under 50% off and 85% right in sign). Trends between faces are barely tested. No measured case had a halogen, a precursor or a large ligand, or was on Mo or a compound.", "That check is of clean faces. Among spectators only two values were checked, water's binding among O on Ru and CO's barrier to burning among O on Rh (with 0.44 of a layer, against the measured 0.5), and the mean absolute error was 0.18 eV (20% of the mean size) in rev-vdW-DF2, 0.33 (37%) in r²SCAN+rVV10, 0.18 (21%) in optB88-vdW and 0.27 (30%) in RPBE. These are too few for a pass.", "A lower arrangement may exist. A fragment that is no step's reactant has seldom had such a start.", "Of 161 random states and tops on covered faces, a search twice as long from another seed found one lower by over 0.1 eV for 29 (18%), by 1.12 eV at most, and only a higher one for 25. It found one for 1 of the 2 that had none.", "In 14 random cases with no spin in the narrower cells, VASP's r²SCAN+rVV10 gave the saddles' heights over their two ends within 0.008 eV of this program's on average (1.0% of their mean size), and 0.04 eV at worst."], "search": "The learned potential PET-MAD relaxed 56 starts, and then 32 changes to the lowest. Another learned potential relaxed the lowest again. DFT relaxed 4 of the proposed structures.", "reaction": "H2O(g) → O* + H2(g)", "its_energy_eV": {"covered": {"rev-vdW-DF2": 0.16, "r²SCAN+rVV10": 0.1, "optB88-vdW": 0.13, "RPBE": 0.6, "range": "0.50 eV, 202% of their mean size (0.06 eV without RPBE)", "signs": "agree"}, "clean": {"rev-vdW-DF2": -0.63, "r²SCAN+rVV10": -0.72, "optB88-vdW": -0.68, "RPBE": -0.18}}, "rise_from_the_clean_face_eV": {"rev-vdW-DF2": 0.79, "r²SCAN+rVV10": 0.82, "optB88-vdW": 0.81, "RPBE": 0.78, "range": "0.04 eV, 5% of their mean size (0.03 eV without RPBE)", "signs": "agree"}, "in_rev-vdW-DF2": {"bonded": "O to 3 Ru", "bonded_on_the_clean_face": "O to 3 Ru", "bonds_to_the_slab_Å": {"O1–Ru(s)": [2.02, 2.02, 2.02]}, "bader_charge_e": -0.75, "work_function_eV": {"the_layer_alone": 6.42, "with_it": 6.47}, "wavenumbers_cm-1": "350 358 584", "to_the_nearest_spectators_Å": ["O1–O(l) 3.02", "O1–O(l) 3.05", "O1–O(l) 3.06"], "structure_Å": "O1 0.00 0.00 1.34; Ru(s) 1.28 0.72 -0.05; Ru(s) 0.00 -1.46 -0.05; Ru(s) -1.28 0.71 -0.04; O(l) 2.63 1.47 1.19; O(l) -2.65 1.50 1.17; O(l) 0.02 -3.05 1.16"}, "notes": ["Some of the clean face's values are from a cell of another width."], "run_times": ["a search for a fragment's layers with the learned potential PET-MAD (137 atoms): 3,325 s on 16 vCPUs (AMD EPYC).", "anneals by molecular dynamics, and relaxations with a learned potential, and not DFT (116 atoms): 103 s on one shared H100.", "relaxations with a learned potential, and not DFT, 2 runs (116 to 117 atoms): 1 s each on one shared H100.", "rev-vdW-DF2 relaxation of a slab in our DFT code, 8 runs (116 to 117 atoms): 72 to 121 s each on 16 vCPUs (AMD EPYC).", "rev-vdW-DF2 single point on a slab in our DFT code, with a search for lower electronic states, 4 runs (116 to 117 atoms): 58 to 720 s each on 16 vCPUs (AMD EPYC).", "a search for a fragment's poses with the learned potential PET-MAD (101 atoms): 40 s on 16 vCPUs (AMD EPYC).", "a search for a fragment's poses among spectators with the learned potential PET-MAD (117 atoms): 102 s on 16 vCPUs (AMD EPYC).", "r²SCAN+rVV10 single point on a slab in our DFT code, with a search for lower electronic states, 2 runs (116 to 117 atoms): 240 to 249 s each on 16 vCPUs (AMD EPYC).", "optB88-vdW single point on a slab in our DFT code, with a search for lower electronic states, 2 runs (116 to 117 atoms): 69 to 87 s each on 16 vCPUs (AMD EPYC).", "RPBE single point on a slab in our DFT code, with a search for lower electronic states, 2 runs (116 to 117 atoms): 57 to 59 s each on 16 vCPUs (AMD EPYC).", "rev-vdW-DF2 force constants of an adsorbate by finite differences in our DFT code (117 atoms): 199 s on 16 vCPUs (AMD EPYC)."]}